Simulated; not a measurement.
{"fragment": "SiH", "formula": "SiH", "face": "C49-TiSi₂(021)", "about": "Part of a network of reactions for the thermal atomic layer deposition of TiSi2 on itself. The slab was cut from the crystal at rev-vdW-DF2's lattice (a = 3.537, b = 13.585, c = 3.572 Å), and is 8.6 Å thick, with its lowest 56% of atoms held and Si outermost. In rev-vdW-DF2 it had the lowest surface energy, by only 0.1%, of 34 endings of 9 low-index faces that aren't polar, each in its smallest cell, at chemical potentials midway between those of the film's equilibria with its two neighbouring solids. In rev-vdW-DF2's tests of this slab with Cl, CO and an adatom, a finer k-mesh than the energies' moved an energy of adsorption by up to 0.010 eV (0.7%), a wider cell (where the site was the same) by 0.01 eV (0.8%), and more held layers by 0.04 eV (3.3%), where the percentages are of those energies' mean size. By rev-vdW-DF2's static energies this ending would take up more Si even at the film's Si-poor limit, so a lone fragment here binds to a face that would probably be partly covered. The solid TiSi2 of a cycle's reactions is the usual form, against which this one's static energy is -0.015 eV an atom in rev-vdW-DF2. The film is taken to be this form of the crystal, though it may grow in another, or be amorphous.", "method": "Plane-wave PAW DFT. rev-vdW-DF2 made the structures and vibrations, from starts that learned potentials proposed, and r²SCAN+rVV10, optB88-vdW and RPBE are single points on those structures. optB88-vdW is close kin to rev-vdW-DF2, so their agreement shows little, and RPBE has no dispersion, so it binds large fragments too weakly. A star marks what is adsorbed. Each fragment is alone in its cell on a clean face, where a film that grows is crowded and rough. Energies are electronic, with no zero-point energy unless they say so. The slab is Ti30Si60, with its lowest 50 atoms held, in a cell of 1.36 nm² by 25 Å, with a dipole correction. Its k-mesh is 2×2 shifted for structures and 3×3 for energies, which are extrapolated from a Gaussian smearing of 0.2 eV. Each energy had a search for lower electronic states. rev-vdW-DF2's also tested for a magnet, and the other methods have spin only where it found one. Free molecules and solids were relaxed in rev-vdW-DF2 too, in cells and meshes of their own, and each method has one cutoff for them and the slab. Atoms count as bonded within 1.22 times the sum of their covalent radii plus 0.1 Å, and hollows of different stacking aren't told apart. Wavenumbers are with the slab held still, so by the reduced mass the stretch of a bond to one of its atoms is too low, by up to about half where that atom is much the lighter.", "search": "The learned potential PET-MAD relaxed 32 starts, which were made by docking it at random sites. It then tried 16 changes to the lowest. Another learned potential relaxed 48 more starts. DFT relaxed 3 of the proposed structures.", "known_errors": ["Against 9 binding energies of H, O and small molecules on Ru, Rh and Ir, derived from measurements, the mean absolute error was 0.33 eV (29% of the mean size) in rev-vdW-DF2, 0.49 (43%) in r²SCAN+rVV10, 0.33 (29%) in optB88-vdW and 0.29 (25%) in RPBE. In rev-vdW-DF2, all of them were too strong. RPBE's error is mostly that of NH₃ and two alkanes, which it binds too weakly or not at all. In rev-vdW-DF2, 7 differences between them of over 0.2 eV (0.61 on average) were 25% off, and 100% had the right sign. So rev-vdW-DF2 missed our pass mark (0.2 eV and 25%, with differences under 50% off and 85% right in sign). Trends between faces are barely tested. No measured case had a halogen, a precursor or a large ligand, or was on Mo or a compound.", "A random 75 early fragments were searched again, about three times as hard and from another seed. In rev-vdW-DF2 that found a state over 0.1 eV lower (3% of a mean formation energy) in 6 of them, by at most 0.8 eV. The larger ones among them had had about 50 to 65 starts on PET-MAD, where later ones have 112."], "first_starts_that_became_something_else_on_PET-MAD": {"H* + Si*": 1}, "formation_energy_eV": {"reaction": "SiH4(g) → SiH* + 1.5 H2(g)", "rev-vdW-DF2": -0.66, "r²SCAN+rVV10": -0.69, "optB88-vdW": -0.49, "RPBE": -0.37, "range": "0.32 eV, 58% of their mean size (0.20 eV without RPBE)", "signs": "agree"}, "in_rev-vdW-DF2": {"bonded": "Si to 4 Si and 2 Ti", "bonds_to_the_slab_Å": {"Si1–Si(s)": [2.57, 2.57, 2.58, 2.88], "Si1–Ti(s)": [2.67, 2.67]}, "own_bonds_Å": {"Si1–H2": 1.5}, "bader_charge_e": -0.18, "bader_charges_e": {"Si1": 0.43, "H2": -0.62}, "work_function_eV": {"clean": 4.95, "with_it": 4.81}, "d_band_centre_of_the_bonded_atoms_when_clean_eV": 1.01, "largest_move_of_a_slab_atom_Å": 0.2, "wavenumbers_cm-1": "153 213 258 538 547 2086", "poses_and_their_eV_above_it_on_the_structures_mesh": [["Si to 4 Si and 2 Ti", 0.0], ["Si to 2 Si and 2 Ti", 0.16], ["Si to 2 Si and 2 Ti", 0.48]], "structure_Å": "Si1 0.00 0.00 0.69; H2 0.04 0.04 2.19; Si(s) -0.62 -0.72 -2.03; Ti(s) -0.78 1.81 -1.11; Ti(s) 1.90 -0.52 -1.11; Si(s) -2.34 -0.20 -0.35; Si(s) 0.13 -2.35 -0.35; Si(s) 1.64 1.89 0.09"}, "run_times": ["a search for a fragment's poses with the learned potential PET-MAD (92 atoms): 100 s on 16 vCPUs (Intel Xeon).", "relaxations with a learned potential, and not DFT (92 atoms): 4 s on one shared H100.", "rev-vdW-DF2 relaxation of a slab, 4 runs (90 to 92 atoms): 52 to 282 s each on 16 vCPUs (AMD EPYC, Intel Xeon).", "rev-vdW-DF2 single point on a slab, with a search for lower electronic states, 3 runs (90 to 92 atoms): 31 to 371 s each on 16 vCPUs (AMD EPYC, Intel Xeon).", "r²SCAN+rVV10 single point on a slab, with a search for lower electronic states, 2 runs (90 to 92 atoms): 119 to 315 s each on 16 vCPUs (AMD EPYC, Intel Xeon).", "optB88-vdW single point on a slab, with a search for lower electronic states, 2 runs (90 to 92 atoms): 33 to 103 s each on 16 vCPUs (AMD EPYC, Intel Xeon).", "RPBE single point on a slab, with a search for lower electronic states, 2 runs (90 to 92 atoms): 39 to 44 s each on 16 vCPUs (AMD EPYC).", "rev-vdW-DF2 force constants of an adsorbate by finite differences in the DFT code (92 atoms): 182 s on 16 vCPUs (Intel Xeon)."]}